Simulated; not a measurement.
{"formula": "Sc2MoB6", "space_group": "P6/mmm", "property": "electric field gradients and quadrupole couplings", "method": {"name": "r²SCAN", "program": "dft", "known_error": "In our tests on 74 crystals, 83 quadrupole couplings of various elements lay typically 10% from the measured ones, and within 25% four times in five, though small ones can be far off."}, "notes": ["The gradients are for atoms at rest. Vzz is the tensor's principal value of largest size. A coupling is the size of eQVzz/h, for the isotope's tabulated quadrupole moment Q (Stone, IAEA, INDC(NDS)-0833, 2021)."], "caution": "Some of these results are doubtful; see the notes after them.", "structure": {"cell": {"a": 5.34, "c": 3.401}, "sites": [["Sc", "2c", "1/3", "2/3", 0], ["Mo", "1a", 0, 0, 0], ["B", "6k", 0.3294, 0, 0.5]], "relaxed_in": "r²SCAN", "starting_structure": "a calculated one from the Alexandria database"}, "values": {"sites": {"Sc": {"Vzz_1e21_V_per_m2": 0.86, "asymmetry": 0.0, "isotope": "45Sc", "quadrupole_coupling_size_MHz": 4.59, "highest_NQR_line_MHz": 0.983}, "Mo": {"Vzz_1e21_V_per_m2": 8.89, "asymmetry": 0.0, "isotope": "95Mo", "quadrupole_coupling_size_MHz": 4.73, "highest_NQR_line_MHz": 1.42}, "B": {"Vzz_1e21_V_per_m2": -0.55, "asymmetry": 0.74, "Vzz_axis": "at right angles to c", "isotope": "11B", "quadrupole_coupling_size_MHz": 0.536, "highest_NQR_line_MHz": 0.291}}}, "ground_state": {"method": "r²SCAN", "program": "dft", "energy_above_hull_meV_per_atom": 46, "magnetic_order": "none"}, "notes_on_the_results": {"notes": ["By Löwdin's projections, B's p orbital along the axis of Vzz holds 0.88 electrons, and the two across it 0.87 each on average. These counts move charge from anions to cations, so they compare only between sites with like neighbours, and to about 0.03 electron. In our tests an imbalance of under 0.2 electron followed the gradient poorly.", "At Sc and Mo, a coarser mesh of k-points may change the gradient by up to a quarter, or by 0.04 × 10²¹ V/m² where it is small.", "The remaining notes are on the crystal's structure and ground state.", "The crystal lies 46 meV per atom above another structure of this formula, one from our own calculations in space group R-3m."]}, "run_times": {"this_property": ["r²SCAN single point with electric field gradients (9 atoms, 5,400 k-points): 7 s on 16 vCPUs (AMD EPYC).", "r²SCAN single point with electric field gradients (9 atoms, 2,736 k-points): 11 s on 4 vCPUs (AMD EPYC).", "r²SCAN single point (9 atoms, 1,215 k-points): 9 s on 4 vCPUs (AMD EPYC).", "Together these used 3.2 vCPU-minutes."]}}